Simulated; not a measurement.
{"formula": "In2O3", "crystal": "In2O3", "space_group": "Ia-3", "property": "how much a point defect lowers the lattice thermal conductivity", "of": {"defect": "K on In's site", "site": "8a (0, 0, 0)", "charge": -2, "unpaired_electrons": 0, "guest's_distance_from_that_site_in_r²SCAN_Å": 0.0, "masses_amu": {"K": 39.1, "In": 114.8}, "1e20_per_cm3_as_percent_of_the_atoms": 0.13}, "series": ["Defects on In's site in In2O3, at a charge of −2, as scatterers of heat", "K on In's site in In2O3, at each charge, as a scatterer of heat", "K on In's site in different crystals, at a charge of −2, as a scatterer of heat"], "method": {"programs": "VASP 6.6.1 for the forces, phono3py 4.13 for three-phonon scattering and the Boltzmann equation, FourPhonon 1.3 for four-phonon scattering, and our own scripts for the sum over the three lowest branches, isotope scattering (by Tamura's formula), relaxations, force constants and T-matrix", "steps": ["The defect's spin and starting structure were taken from a separate search of ours in VASP, among several structures. By that search's energies in r²SCAN, set against HSE06's band edges, this is its stable charge for Fermi levels from 1.46 to 2.61 eV above the valence-band top, in a gap of 2.61 eV.", "It was relaxed in r²SCAN in supercells of 80 and 160 sites, and from r²SCAN's structure in HSE06 and in PBEsol in 80, each at that method's own lattice constants, in a uniform background charge. Its distances and stretching constants are given for the large supercell in r²SCAN, and for the small one in the other two.", "In each of those, force constants were calculated for the guest and its first neighbours, and for any far-moved or spin-bearing atoms and their neighbours, by moves of ±0.02 Å, with symmetry used for equivalent atoms. In r²SCAN's small supercell that was done for the nearest 13 atoms, out to about the second neighbours, and every method takes the outer ones' part from there. HSE06 and PBEsol take the change from the small supercell to the large one from r²SCAN. Further out, to about 9 Å, the change in the force constants comes from the defect's strain and the pure crystal's third-order constants.", "Each phonon's rate of scattering is the T-matrix's, which holds to all orders for one defect in an endless crystal (after Mingo and others, 2010). It's averaged over the defect's orientations, multiplied by the concentration, and added to the phonon's other rates. A rate that is given for a frequency is a weighted mean over the phonons within about 12% of it, each scaled to it as the fourth power (or within about 20% and as the square, for the pure crystal's). So near a sharp resonance it can be far from the rate at that very frequency. Mass and bonds interfere, so their separate parts don't add up to the whole. A resonance here is a frequency at which one scattering channel's phase shift rises through an odd multiple of π/2, where that channel scatters as strongly as it can. It may be sharp or very broad, and is counted only if the shift goes on by at least 0.1π before it falls back. The shifts are found with the crystal's spectrum smoothed over about 0.2% of its highest frequency, so a resonance that needs a sharper feature of that spectrum, such as a flat band's edge, isn't counted. In 200 tests on coarser grids of frequencies and wavevectors, 96% gave the same result within 3%. In the others the lowest resonance moved by up to 60%, or was found on only one grid.", "The pure crystal was relaxed in each method, at 0 K and with no thermal expansion. HSE06's was relaxed in r²SCAN with the hybrid's change in the forces and stress added, as found in a supercell of 80 atoms.", "Its harmonic force constants come from moving each atom by ±0.02 Å, in r²SCAN in a supercell of 160 atoms. HSE06's and PBEsol's are those, plus the method's own difference from r²SCAN in 80 atoms. Each supercell has one k-point, away from Γ, and a cutoff of 420 eV. The dipoles' long-range part has VASP's Born charges in PBEsol, and the electronic permittivity in r²SCAN from our DFT code. It's multiplied by 1.06 in HSE06 and 0.88 in PBEsol, as fitted to their distant force constants.", "Its third- and fourth-order constants were fitted to the forces in small, randomly shaken supercells, in r²SCAN and in PBEsol. HSE06 has no fit of its own. It takes r²SCAN's, with the third order multiplied by 1.03, the ratio of the two methods' cubic forces in one shaken supercell.", "The conductivity is the lattice's alone, with three-phonon, four-phonon and natural isotope scattering, and is a mean over directions unless one is named. Relaxation times were summed over a mesh of 343 wavevectors, except in the three lowest branches, which our own script summed over 6,000 distinct ones that crowd towards Γ. There the three- and four-phonon rates are interpolated, with the three-phonon ones near Γ calculated on meshes two and four times as fine. For longer waves than were calculated, both are taken to fall as the square of the frequency. What the full solution of the Boltzmann equation adds to the relaxation times' result was taken from a mesh of 125 wavevectors, and the tunnelling between branches was added."], "known_error": "This method missed our pass mark against measurements at 300 K. For 11 impurities that give few free carriers, r²SCAN's added thermal resistivity is typically off by a factor of 1.6, either way, where the mark was 1.5. The worst three are off by 2.5 to 3, and the conductivity itself typically by 22%. Of 21 pairs of their samples that differ clearly, 15 are in the right order. A twelfth impurity gave no result. No oxide is in that check. It's much worse for dopants that give free carriers. For five in Si, 3C-SiC and GaN, the measured added resistivity is typically four times r²SCAN's, and can be far more, probably because the carriers' own scattering is left out. So these values aren't those of a crystal with that many free carriers. The change in the force constants is cut off beyond the nearest atoms, in every method alike. Against r²SCAN's own forces for a frozen sound wave, on ten dopants, that put the bonds' part of the scattering off by about 10% in the middle of the acoustic band, and by a typical factor of 1.5 (2.7 at worst) at the lowest frequencies tested, either way. Against published calculations of 12 defects, r²SCAN's added resistivity is within 40% for nine. For three shallow dopants it's about two to four times smaller than theirs, which we haven't explained."}, "results": {"r²SCAN": {"mean_conductivity_at_300_K_without_free_carriers_W_per_m_K": {"pure": 12.9, "1e17 per cm³": 12.9, "1e18 per cm³": 12.9, "1e19 per cm³": 12.6, "1e20 per cm³": 11.2, "1e21 per cm³": 7.09}, "defects_per_cm3_that_lower_it_by": {"a tenth": 7.1e+19, "half": "over 1e21"}, "with_1e20_defects_per_cm3": {"fall_at_300_K_percent": 13, "added_thermal_resistivity_at_300_K_m_K_per_kW": 11, "conductivity_at_300_K_with_part_of_the_scattering_W_per_m_K": {"the change of mass alone": 12.4, "the change of the bonds alone": 10.3}, "other_conductivities_W_per_m_K": {"at 200 K": {"pure": 22.4, "with_defects": 17.9}, "at 400 K": {"pure": 9.29, "with_defects": 8.42}, "at 600 K": {"pure": 6.12, "with_defects": 5.75}, "with boundaries that limit free paths to 20 nm, at 300 K": {"pure": 3.85, "with_defects": 3.51}, "with boundaries that limit free paths to 100 nm, at 300 K": {"pure": 6.41, "with_defects": 5.58}, "with boundaries that limit free paths to 1000 nm, at 300 K": {"pure": 10.1, "with_defects": 8.71}}, "below_which_half_of_the_heat_is_carried_by_relaxation_times_at_300_K": {"frequency_THz": {"pure": 1.6}, "free_path_nm": {"pure": 140}}, "mean_scattering_rates_of_phonons_at_300_K_per_ns": {"0.5 THz": {"by_the_defects": 0.04, "by_their_mass_alone": 0.0067, "by_their_bonds_alone": 0.035, "in_the_pure_crystal": 4.0}, "1 THz": {"by_the_defects": 0.54, "by_their_mass_alone": 0.1, "by_their_bonds_alone": 0.79, "in_the_pure_crystal": 14}, "1.5 THz": {"by_the_defects": 2.8, "by_their_mass_alone": 0.49, "by_their_bonds_alone": 50, "in_the_pure_crystal": 30}, "2 THz": {"by_the_defects": 47, "by_their_mass_alone": 1.6, "by_their_bonds_alone": 18, "in_the_pure_crystal": 52}, "3 THz": {"by_the_defects": 44, "by_their_mass_alone": 14, "by_their_bonds_alone": 59, "in_the_pure_crystal": 110}, "4 THz": {"by_the_defects": 36, "by_their_mass_alone": 27, "by_their_bonds_alone": 71, "in_the_pure_crystal": 190}}}, "lowest_resonance": {"frequency_THz": 2.1}, "the_guest's_neighbours": [{"to": "6 O", "distance_Å": 2.51, "stretching_constant_eV_per_Å2": 2.5}], "In's_neighbours_in_the_pure_crystal": [{"to": "6 O", "distance_Å": 2.19, "stretching_constant_eV_per_Å2": 4.3}], "principal_stiffnesses_against_moving_that_atom_alone_eV_per_Å2": {"K": [3.3, 9.2, 9.2], "In in the pure crystal": [10.5, 19.1, 19.1]}}, "HSE06": {"mean_conductivity_at_300_K_without_free_carriers_W_per_m_K": {"pure": 12.3, "1e17 per cm³": 12.3, "1e18 per cm³": 12.3, "1e19 per cm³": 12.1, "1e20 per cm³": 11.0, "1e21 per cm³": 7.18}, "defects_per_cm3_that_lower_it_by": {"a tenth": 9e+19, "half": "over 1e21"}, "with_1e20_defects_per_cm3": {"fall_at_300_K_percent": 11, "added_thermal_resistivity_at_300_K_m_K_per_kW": 9.8, "conductivity_at_300_K_with_part_of_the_scattering_W_per_m_K": {"the change of mass alone": 11.9, "the change of the bonds alone": 10.1}, "other_conductivities_W_per_m_K": {"at 200 K": {"pure": 21.1, "with_defects": 17.5}, "at 400 K": {"pure": 8.93, "with_defects": 8.23}, "at 600 K": {"pure": 5.99, "with_defects": 5.69}, "with boundaries that limit free paths to 20 nm, at 300 K": {"pure": 3.85, "with_defects": 3.54}, "with boundaries that limit free paths to 100 nm, at 300 K": {"pure": 6.29, "with_defects": 5.59}, "with boundaries that limit free paths to 1000 nm, at 300 K": {"pure": 9.77, "with_defects": 8.61}}, "below_which_half_of_the_heat_is_carried_by_relaxation_times_at_300_K": {"frequency_THz": {"pure": 1.6}, "free_path_nm": {"pure": 130}}, "mean_scattering_rates_of_phonons_at_300_K_per_ns": {"0.5 THz": {"by_the_defects": 0.038, "by_their_mass_alone": 0.0062, "by_their_bonds_alone": 0.033, "in_the_pure_crystal": 4.2}, "1 THz": {"by_the_defects": 0.5, "by_their_mass_alone": 0.094, "by_their_bonds_alone": 0.55, "in_the_pure_crystal": 14}, "1.5 THz": {"by_the_defects": 2.3, "by_their_mass_alone": 0.46, "by_their_bonds_alone": 75, "in_the_pure_crystal": 32}, "2 THz": {"by_the_defects": 12, "by_their_mass_alone": 1.5, "by_their_bonds_alone": 18, "in_the_pure_crystal": 55}, "3 THz": {"by_the_defects": 45, "by_their_mass_alone": 13, "by_their_bonds_alone": 58, "in_the_pure_crystal": 120}, "4 THz": {"by_the_defects": 37, "by_their_mass_alone": 26, "by_their_bonds_alone": 70, "in_the_pure_crystal": 210}}}, "lowest_resonance": {"frequency_THz": 2.4}, "the_guest's_neighbours": [{"to": "6 O", "distance_Å": 2.51, "stretching_constant_eV_per_Å2": 2.5}], "In's_neighbours_in_the_pure_crystal": [{"to": "6 O", "distance_Å": 2.18, "stretching_constant_eV_per_Å2": 4.2}], "principal_stiffnesses_against_moving_that_atom_alone_eV_per_Å2": {"K": [3.4, 9.2, 9.2], "In in the pure crystal": [10.6, 19.2, 19.2]}}, "PBEsol": {"mean_conductivity_at_300_K_without_free_carriers_W_per_m_K": {"pure": 12.2, "1e17 per cm³": 12.2, "1e18 per cm³": 12.2, "1e19 per cm³": 12.0, "1e20 per cm³": 10.7, "1e21 per cm³": 6.83}, "defects_per_cm3_that_lower_it_by": {"a tenth": 7.8e+19, "half": "over 1e21"}, "with_1e20_defects_per_cm3": {"fall_at_300_K_percent": 12, "added_thermal_resistivity_at_300_K_m_K_per_kW": 11, "conductivity_at_300_K_with_part_of_the_scattering_W_per_m_K": {"the change of mass alone": 11.8, "the change of the bonds alone": 9.84}, "other_conductivities_W_per_m_K": {"at 200 K": {"pure": 21.1, "with_defects": 17.1}, "at 400 K": {"pure": 8.81, "with_defects": 8.03}, "at 600 K": {"pure": 5.85, "with_defects": 5.52}, "with boundaries that limit free paths to 20 nm, at 300 K": {"pure": 3.67, "with_defects": 3.35}, "with boundaries that limit free paths to 100 nm, at 300 K": {"pure": 6.1, "with_defects": 5.36}, "with boundaries that limit free paths to 1000 nm, at 300 K": {"pure": 9.62, "with_defects": 8.34}}, "below_which_half_of_the_heat_is_carried_by_relaxation_times_at_300_K": {"frequency_THz": {"pure": 1.5}, "free_path_nm": {"pure": 130}}, "mean_scattering_rates_of_phonons_at_300_K_per_ns": {"0.5 THz": {"by_the_defects": 0.045, "by_their_mass_alone": 0.0073, "by_their_bonds_alone": 0.04, "in_the_pure_crystal": 4.2}, "1 THz": {"by_the_defects": 0.6, "by_their_mass_alone": 0.11, "by_their_bonds_alone": 0.81, "in_the_pure_crystal": 14}, "1.5 THz": {"by_the_defects": 3.0, "by_their_mass_alone": 0.54, "by_their_bonds_alone": 54, "in_the_pure_crystal": 31}, "2 THz": {"by_the_defects": 41, "by_their_mass_alone": 1.8, "by_their_bonds_alone": 20, "in_the_pure_crystal": 56}, "3 THz": {"by_the_defects": 42, "by_their_mass_alone": 14, "by_their_bonds_alone": 57, "in_the_pure_crystal": 120}, "4 THz": {"by_the_defects": 39, "by_their_mass_alone": 31, "by_their_bonds_alone": 68, "in_the_pure_crystal": 190}}}, "lowest_resonance": {"frequency_THz": 2.1}, "the_guest's_neighbours": [{"to": "6 O", "distance_Å": 2.5, "stretching_constant_eV_per_Å2": 2.5}], "In's_neighbours_in_the_pure_crystal": [{"to": "6 O", "distance_Å": 2.19, "stretching_constant_eV_per_Å2": 4.2}], "principal_stiffnesses_against_moving_that_atom_alone_eV_per_Å2": {"K": [3.2, 8.7, 8.7], "In in the pure crystal": [9.8, 18.2, 18.2]}}}, "agreement": "At 300 K, 1e20 of these defects per cm³ lower the mean conductivity by 13% in r²SCAN, 11% in HSE06 and 12% in PBEsol. So the methods agree closely on the added resistivity, whose largest value is 1.16 times the smallest. Beside that of the In that it replaces, the guest's mean stiffness is 55% lower in r²SCAN, 56% lower in HSE06 and 55% lower in PBEsol. In every method the change of the bonds alone scatters more than that of mass. The lowest resonance is at 2.1 THz in r²SCAN, 2.4 THz in HSE06 and 2.1 THz in PBEsol.", "structure": {"host": {"cell_in_Å": {"r²SCAN": {"a": 10.176}, "HSE06": {"a": 10.151}, "PBEsol": {"a": 10.17}}, "sites_in_r²SCAN": [["In", "8a", 0.0, 0.0, 0.0], ["In", "24d", 0.2838, 0.0, 0.25], ["O", "48e", 0.0954, 0.1402, 0.6321]], "starting_structure": "a measured one from the Crystallography Open Database"}, "the_guest's_place_in_r²SCAN_as_fractions_of_the_cell": [0.0, 0.0, 0.0], "nearby_atoms_in_r²SCAN_in_Å_from_the_guest_with_x_along_a_and_y_in_the_plane_of_a_and_b": [["K", 0.0, 0.0, 0.0], ["O", 1.21, -1.63, -1.48], ["O", -1.48, 1.21, -1.63], ["O", -1.63, -1.48, 1.21], ["O", -1.21, 1.63, 1.48], ["O", 1.48, -1.21, 1.63], ["O", 1.63, 1.48, -1.21], ["In", 2.22, -0.05, -2.55], ["In", -2.22, 0.04, 2.55], ["In", -2.55, 2.22, -0.05], ["In", 2.55, -2.22, 0.04], ["In", -0.05, -2.55, 2.22], ["In", 0.04, 2.55, -2.22]]}, "notes": {"on all the methods": ["These values are for this defect alone, spread at random, with no clusters or precipitates. The higher concentrations may be far more than the crystal can dissolve.", "A charged defect comes with free carriers or with other defects that balance its charge, and their own scattering is left out, as is any heat that carriers conduct. For a shallow dopant, the free carriers can scatter more than the dopant does.", "The charge's pull on the ions is included only within the supercell. In 16 tests in r²SCAN, carrying it on to 11 Å by Coulomb's law typically raised the added resistivity by about 10% (from −4 to +21%), so it's probably a little low here, unless other charges screen that pull. The rates at the lowest frequencies typically rose by half, and at most nearly threefold, while some others fell. In 56 more tests it moved the lowest resonance by over 10% in about a tenth, and at most by a factor of two.", "Spin–orbit coupling is left out.", "In r²SCAN, the added resistivity at 1e20 per cm³ changes by 3.1% without the finest mesh of wavevectors, by relaxation times, and by 14% if the second neighbours' own force constants come from the strain alone.", "The pure crystal's own force constants and scattering rates were calculated once beforehand, in 3,267 core-hours, which the runs below leave out.", "VASP prints its BRMIX warning once in a charged cell's first, rough run, since that starts from neutral atoms' density. That one is harmless."], "on r²SCAN": ["The guest is held so loosely that it would move by 0.16 Å (root mean square) along its softest direction at 300 K, against 0.07 Å in the pure crystal. Harmonic force constants describe that poorly, so these values are rough."], "on PBEsol": ["The guest is held so loosely that it would move by 0.16 Å (root mean square) along its softest direction at 300 K, against 0.08 Å in the pure crystal. Harmonic force constants describe that poorly, so these values are rough."]}, "run_times": ["r²SCAN relaxation in VASP (80 atoms): 1,194 s on 16 vCPUs (Intel Xeon).", "r²SCAN force constants in VASP (80 atoms): 1,439 s on 16 vCPUs (AMD EPYC).", "the change in the force constants, and the supercell's stability, 4 runs: 2 to 3 s each on 4 vCPUs (AMD EPYC, Intel Xeon).", "r²SCAN relaxation in VASP (160 atoms): 2,191 s on 32 vCPUs (AMD EPYC).", "r²SCAN force constants in VASP, 2 runs (160 atoms): 2,357 to 3,142 s each on 32 vCPUs (AMD EPYC).", "the T-matrix, and the Boltzmann equation in phono3py, 3 runs: 254 to 298 s each on 16 vCPUs (Intel Xeon).", "the scattering's phase shifts, for any resonances, 3 runs: 71 to 104 s each on 16 vCPUs (AMD EPYC).", "HSE06 relaxation in VASP (80 atoms): 1,007 s on 32 vCPUs (Intel Xeon).", "HSE06 force constants in VASP, 2 runs (80 atoms): 2,033 to 2,369 s each on 32 vCPUs (AMD EPYC, Intel Xeon).", "PBEsol relaxation in VASP (80 atoms): 380 s on 16 vCPUs (AMD EPYC).", "PBEsol force constants in VASP (80 atoms): 713 s on 16 vCPUs (AMD EPYC)."]}